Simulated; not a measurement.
{"reaction": "SiMe3(GeH3) → SiMe3 + GeH3", "what": "Loss of GeH3 from (germyl)trimethylsilane as a radical, in the gas", "ligands": {"Me": "methyl", "GeH3": "germyl"}, "about": "Each species is calculated as one uncharged molecule in vacuum, in its lowest form found, whatever its form in a real solid, liquid or vapour. Molecules are chosen to fill series, and some have never been made.", "series": ["Loss of GeH3 from MMe3(GeH3) as a radical, in the gas", "Loss of X from SiMe3X as a radical, in the gas", "Loss of GeH3 from Si(GeH3)Z3 as a radical, in the gas"], "method": {"program": "The DFT code, in Gaussian basis sets, with all electrons and scalar relativity (X2C).", "structures": "Shapes, conformers and spins were searched with the learned potential OrbMol-v2. The lowest few of each spin were then relaxed in PBE0-D3(BJ), which also gave the harmonic vibrations. That used x2c-TZVPPall on C and H, and the energies' basis on other atoms.", "energies": "Single points on those structures, each with a search for lower electronic states, in x2c-TZVPPall (quadruple zeta from K on) with added diffuse functions, and with no counterpoise correction. Open shells are unrestricted, and so is a singlet where that lowers it. Each species has the spin that is lowest in ωB97M-V, which is the main method. ωB97M(2) is a double hybrid.", "CCSD(T)": "On restricted Hartree–Fock orbitals, in x2c-TZVPPall, plus MP2's change on going to x2c-QZVPPall with added diffuse functions. Hf to Hg instead have cc-pwCVTZ-PP and cc-pwCVQZ-PP, with core potentials. The valence is correlated, with any shells just under it, and the rest is frozen. It isn't extrapolated to a complete basis.", "thermal_terms": "An ideal gas at 1 bar, of rigid rotors with PBE0-D3(BJ)'s unscaled harmonic vibrations. The entropy of modes under about 100 cm⁻¹ is damped by Grimme's formula. Only one conformer counts, so entropies and free energies of floppy molecules are rough. All the methods share these terms, and the spin–orbit shift.", "charges_and_bond_orders": "Intrinsic charges and spin populations come from the DFT code's own form of intrinsic atomic orbitals, and bond orders are Wiberg–Mayer indices in similar orbitals.", "spin_orbit_coupling": "Only degenerate radicals' first-order lowering is counted, from their PBE0 orbitals, or for a free atom from the DFT code's built-in PBE atom."}, "check_against_measurements": "On 36 measured main-group bond enthalpies (nearly all to H, halogens or alkyls, and none of them to Ga or In), ωB97M-V is off by a mean of 10 kJ/mol (3.1%), and passes the marks that were set beforehand. Its changes between like molecules are 18% off, and 40 of the 40 clear ones have the right sign. The other methods' mean errors are PBE0-D3(BJ) 4.7% on 39, r²SCAN-D4 5.4% on 39, ωB97M(2) 3.3%, CCSD(T) 3.3% on 38. Cases that the two ωB97M functionals were probably fitted to don't count for those.", "check_of_the_search": "Of 139 random reactions that were searched again, with 2.5 times the effort and other random starts, 0 of 263 species and 2 of 32 saddles came out over 4 kJ/mol lower. The largest fall in a barrier was 41 kJ/mol (13%). The reaction enthalpies moved by a mean of 0.1 kJ/mol (0.04%). That leaves out 1 whose repeat hadn't ended.", "products_less_reactants": {"enthalpy_at_298_K_kJ_per_mol": {"ωB97M-V": 316.5, "PBE0-D3(BJ)": 306.7, "r²SCAN-D4": 295.9, "ωB97M(2)": 319.7, "CCSD(T)": 318.0}, "agreement": "The 5 values agree on its sign. They span 24 kJ/mol, or 8% of ωB97M-V's.", "its_parts_kJ_per_mol": {"ωB97M-V electronic energy": 326.1, "spin–orbit shift": 0.0, "PBE0-D3(BJ) zero-point energy": -11.8, "heating to 298 K": 2.2}, "PBE0-D3(BJ)_entropy_at_298_K_J_per_mol_K": 164, "ωB97M-V_Gibbs_energy_at_1_bar_kJ_per_mol": {"298 K": 268, "500 K": 234, "700 K": 201}, "D3(BJ)_dispersion's_part_of_PBE0's_value_kJ_per_mol": 10.0}, "the_broken_bond_in_PBE0-D3(BJ)": {"ligand": "GeH3", "distances_Å": {"Si–Ge": 2.378}, "bond_order": 0.93, "relaxed_force_constant_N_per_m": 158, "ligand's_intrinsic_charge_e": -0.11, "ligand's_Bader_charge_e": -0.4, "electronic_energy_to_part_the_unrelaxed_fragments_kJ_per_mol": 319, "their_relaxation_afterwards_kJ_per_mol": {"the rest": 0, "the ligand": -4}}, "ceilings_on_the_rate": {"method": "A rough ceiling, as no path was searched: the equilibrium constant, times the rate at which the two products would rejoin if every collision of hard spheres 5 Å across did so, and at most kT/h. A barrier to rejoining, a change of spin or the need to line up makes the real rate lower, perhaps by powers of ten. It's the forward rate alone, in the high-pressure limit, so a small molecule at a reactor's pressure can be far slower, and a surface far faster. The rates aren't checked against measurements, and an error of 10 kJ/mol changes one 8-fold at 300 °C. The methods share their entropies, whose error can be tenfold too, and isn't in the spread.", "200 °C": {"log10_of_the_rate_per_s": {"ωB97M-V": -16.5, "PBE0-D3(BJ)": -15.4, "r²SCAN-D4": -14.2, "ωB97M(2)": -16.9, "CCSD(T)": -16.7}, "spread_across_methods_in_powers_of_ten": 2.6, "in_ωB97M-V": {"set_by": "the products' parting", "ΔH_kJ_per_mol": 315, "log10_of_the_prefactor_of_exp(−ΔH/RT)_per_s": 18.2}}, "300 °C": {"log10_of_the_rate_per_s": {"ωB97M-V": -10.5, "PBE0-D3(BJ)": -9.6, "r²SCAN-D4": -8.6, "ωB97M(2)": -10.8, "CCSD(T)": -10.6}, "spread_across_methods_in_powers_of_ten": 2.2, "in_ωB97M-V": {"set_by": "the products' parting", "ΔH_kJ_per_mol": 314, "log10_of_the_prefactor_of_exp(−ΔH/RT)_per_s": 18.1}}, "400 °C": {"log10_of_the_rate_per_s": {"ωB97M-V": -6.2, "PBE0-D3(BJ)": -5.5, "r²SCAN-D4": -4.6, "ωB97M(2)": -6.5, "CCSD(T)": -6.3}, "spread_across_methods_in_powers_of_ten": 1.8, "in_ωB97M-V": {"set_by": "the products' parting", "ΔH_kJ_per_mol": 312, "log10_of_the_prefactor_of_exp(−ΔH/RT)_per_s": 18.0}}}, "species": [{"species": "SiMe3(GeH3)", "name": "(germyl)trimethylsilane", "formula": "C3H12GeSi", "spin": "singlet", "starts_relaxed": {"by the learned potential": 16, "by DFT, until clearly higher": 2}, "in_PBE0-D3(BJ)": {"bonds_to_the_centre": [{"ligand": "Me", "count": 3, "distances_Å": {"Si–C": 1.876}, "bond_order": 0.92, "relaxed_force_constant_N_per_m": 280, "ligand's_intrinsic_charge_e": -0.27}, {"ligand": "GeH3", "count": 1, "distances_Å": {"Si–Ge": 2.378}, "bond_order": 0.93, "relaxed_force_constant_N_per_m": 158, "ligand's_intrinsic_charge_e": -0.11}], "angles_degrees": {"C–Si–C": [110], "C–Si–Ge": [109]}, "centre's_charge_e": {"intrinsic": 0.93, "Bader": 2.49}, "dipole_moment_D": 1.51, "highest_filled_level_eV": -7.45, "orbital_gap_eV": 7.11, "zero_point_energy_kJ_per_mol": 351.8, "entropy_at_298_K_J_per_mol_K": 403, "strongest_harmonic_infrared_bands_[cm⁻¹,km/mol]": [[792, 306], [858, 71], [895, 98], [1271, 65], [2117, 389]], "atoms_Å": "Si 0.000 0.000 0.000; C -0.487 -1.802 0.188; H 0.378 -2.421 0.433; H -1.222 -1.917 0.989; H -0.929 -2.190 -0.732; C 0.767 0.627 1.593; H 1.066 1.673 1.503; H 1.652 0.046 1.861; H 0.052 0.550 2.416; C -1.506 1.030 -0.435; H -1.964 0.687 -1.365; H -2.257 0.960 0.356; H -1.244 2.082 -0.558; Ge 1.595 0.190 -1.753; H 1.034 -0.304 -3.093; H 2.043 1.642 -1.966; H 2.860 -0.630 -1.470"}}, {"species": "SiMe3", "name": "trimethylsilicon", "formula": "C3H9Si", "spin": "doublet", "⟨S²⟩_in_ωB97M-V": 0.751, "starts_relaxed": {"by the learned potential": 16, "by DFT, until clearly higher": 1}, "in_PBE0-D3(BJ)": {"bonds_to_the_centre": [{"ligand": "Me", "count": 3, "distances_Å": {"Si–C": 1.879}, "bond_order": 0.93, "relaxed_force_constant_N_per_m": 273, "ligand's_intrinsic_charge_e": -0.28}], "angles_degrees": {"C–Si–C": [110]}, "centre's_charge_e": {"intrinsic": 0.85, "Bader": 2.1}, "centre's_intrinsic_spin_population": 0.89, "dipole_moment_D": 0.73, "highest_filled_level_eV": -5.2, "orbital_gap_eV": 3.71, "zero_point_energy_kJ_per_mol": 287.4, "entropy_at_298_K_J_per_mol_K": 337, "strongest_harmonic_infrared_bands_[cm⁻¹,km/mol]": [[725, 30], [860, 192], [1261, 46], [3029, 30], [3112, 22]], "atoms_Å": "Si 0.000 0.000 0.000; C 0.054 0.152 1.872; H -0.564 -0.611 2.349; H 1.072 0.048 2.250; H -0.323 1.133 2.182; C 1.090 1.308 -0.794; H 0.731 2.309 -0.529; H 1.080 1.225 -1.882; H 2.124 1.222 -0.457; C -1.767 0.159 -0.618; H -2.412 -0.603 -0.177; H -2.173 1.140 -0.350; H -1.819 0.059 -1.704"}}, {"species": "GeH3", "name": "germyl radical", "formula": "H3Ge", "smiles": "[GeH3]", "spin": "doublet", "⟨S²⟩_in_ωB97M-V": 0.751}], "run_times": ["search over shapes, conformers and spins, with the learned potential OrbMol-v2, 3 runs (4 to 17 atoms): 14 to 61 s each on 4 vCPUs (AMD EPYC).", "PBE0-D3(BJ) relaxations and vibrations, in the DFT code (17 atoms): 176 s on 8 vCPUs (AMD EPYC).", "single points in four functionals, with PBE0's charges and bond orders, in the DFT code (17 atoms): 83 s on 8 vCPUs (AMD EPYC).", "PBE0-D3(BJ) relaxations and vibrations, in the DFT code, 2 runs (4 to 13 atoms): 30 to 54 s each on 4 vCPUs (AMD EPYC).", "single points in four functionals, with PBE0's charges and bond orders, in the DFT code, 2 runs (4 to 13 atoms): 15 to 47 s each on 4 vCPUs (AMD EPYC).", "CCSD(T) in a triple-zeta basis, and MP2 in a quadruple-zeta one, in the DFT code, 2 runs (13 to 17 atoms): 43 to 120 s each on 16 vCPUs (AMD EPYC, Intel Xeon).", "CCSD(T) in a triple-zeta basis, and MP2 in a quadruple-zeta one, in the DFT code (4 atoms): 16 s on 4 vCPUs (AMD EPYC).", "PBE0-D3(BJ) single points of the two unrelaxed fragments, in the DFT code (13 atoms): 6 s on 4 vCPUs (AMD EPYC)."]}